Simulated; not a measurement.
{"formula": "Ba(OH)Br", "space_group": "Pnma", "property": "refractive index and optical absorption", "method": {"name": "r²SCAN by independent particles, moved to HSE06's gap, without excitons, local fields, phonons or spin–orbit coupling", "program": "dft", "known_error": "In our tests on 54 crystals with direct gaps over 1.2 eV, it missed the refractive index measured below the gap by 3% on average, while Abbe numbers were about a quarter too high, and absorption near the edge was often only half the measured."}, "notes": ["The remaining notes are on the crystal's structure and ground state.", "The gap in r²SCAN is typically 20 to 30% too narrow, by our tests."], "caution": "Some of these results are doubtful; see the notes after them.", "values": {"refractive_index_at_long_wavelengths": 1.75, "electronic_permittivity": 3.07, "refractive_index_at_589_nm": 1.78, "refractive_index_at_589_nm_by_polarisation": {"along a": 1.77, "along b": 1.81, "along c": 1.76}, "birefringence_at_long_wavelengths": 0.039, "birefringence_at_589_nm": 0.043, "abbe_number": 40, "onset_of_direct_absorption_at_1_per_μm_eV": 5.81, "onset_above_band_gap_eV": 0.07, "onset_of_direct_absorption_at_10_per_μm_eV": 6.51, "direct_absorption_at_589_nm_per_μm": 0, "efficiency_of_an_ideal_solar_cell_0.5_μm_thick_by_direct_absorption_percent": 0.0}, "structure": {"cell": {"a": 7.606, "b": 4.391, "c": 10.523}, "sites": [["Ba", "4c", 0.1966, 0.25, 0.0919], ["O", "4c", 0.3612, 0.25, 0.4624], ["H", "4c", 0.2645, 0.25, 0.4032], ["Br", "4c", 0.4654, 0.25, 0.8227]], "relaxed_in": "r²SCAN", "starting_structure": "a calculated one from the Materials Project"}, "ground_state": {"method": "r²SCAN", "program": "dft", "energy_above_hull_meV_per_atom": 0, "magnetic_order": "none"}, "notes_on_the_results": {"notes": ["Every transition is moved up by 0.69 eV, which makes the least direct gap 5.75 eV, as in HSE06. That is also its band gap.", "The transition across r²SCAN's least direct gap, at Γ, is allowed: its Kane energy 2|p|²/m is 3.05 eV, as a mean over polarisations (0.00 along a, 9.2 along b and 0.00 along c). Another strong transition lies only 0.11 eV higher, and isn't counted.", "Some polarisation reaches 1 per μm at 5.76 eV, and at 5.98 eV all of them do, a spread of 0.23 eV. By axis, it is first reached at 5.88 eV along a, 5.76 eV along b and 5.98 eV along c.", "Up to 13 eV, the mean ε₂, smoothed, has peaks of 5.4 at 8.3 eV and 2.8 at 11.3 eV.", "Spin–orbit coupling, which is left out, narrows the band gap by 0.08 eV, and may move the onsets by as much.", "The onsets share the error of HSE06's gap. In our tests on crystals other than halides to which it gave 4 to 6 eV, HSE06 missed 14 measured band gaps by 0.4 eV on average, nearly always too narrow, and 28 edges of absorption by as much, either way."]}, "run_times": {"this_property": ["HSE06 single point with band energies (16 atoms, 20 k-points, bands at 6 k-points): 19 s on 16 vCPUs (AMD EPYC).", "r²SCAN single point with independent-particle optics, 2 runs (16 atoms, 48 k-points): 18 s (1 k-point for the optics, 59 empty bands) and 8.4 min (87 empty bands) on 4 vCPUs (AMD EPYC).", "Together these used 40 vCPU-minutes."]}}